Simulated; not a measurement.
{"formula": "C7H7ClCoN2O4", "space_group": "C2/c", "property": "refractive index and optical absorption", "method": {"name": "r²SCAN+rVV10 by independent particles, moved to HSE06's gap, without excitons, local fields, phonons or spin–orbit coupling", "program": "dft", "known_error": "We have no test on magnets, and in our tests on 54 other crystals with direct gaps over 1.2 eV, it missed the refractive index measured below the gap by 3% on average."}, "notes": ["The onsets share the error of HSE06's gap. In our tests on 44 magnetic insulators of 3d metals, HSE06 missed the measured gap, mostly an edge of absorption, by 0.7 eV on average, and was usually too wide.", "The remaining notes are on the crystal's structure and ground state.", "Without a U, the gap in r²SCAN+rVV10 of a compound with moments on an open d shell can be several times too narrow.", "r²SCAN+rVV10 can choose the wrong magnetic order, or give one to a crystal that really has none."], "caution": "Some of these results are doubtful; see the notes after them.", "structure": {"cell": {"a": 7.548, "b": 16.246, "c": 7.995, "beta": 115.07}, "sites": [["Co", "4a", 0, 0, 0], ["C", "4e", 0, 0.3761, 0.25], ["C", "8f", 0.0098, 0.2468, 0.3387], ["C", "8f", 0.0475, 0.3576, 0.5707], ["C", "8f", 0.2256, 0.4146, 0.6538], ["O", "8f", 0.1779, 0.0741, 0.4377], ["O", "8f", 0.2444, 0.057, 0.1901], ["N", "8f", 0.0156, 0.328, 0.39], ["H", "4e", 0, 0.4424, 0.25], ["H", "8f", 0.0212, 0.1972, 0.4324], ["H", "8f", 0.0827, 0.3897, 0.9353], ["H", "8f", 0.073, 0.304, 0.6599], ["Cl", "4e", 0, 0.8983, 0.25]], "relaxed_in": "r²SCAN+rVV10", "starting_structure": "a measured one from the Crystallography Open Database"}, "values": {"refractive_index_at_long_wavelengths": 1.65, "electronic_permittivity": 2.72, "refractive_index_at_589_nm": 1.67, "refractive_index_at_589_nm_by_polarisation": {"nearly perpendicular to the bc plane": 1.56, "along b": 1.65, "at 3° from c": 1.78}, "birefringence_at_long_wavelengths": 0.215, "birefringence_at_589_nm": 0.226, "abbe_number": 54, "onset_of_direct_absorption_at_1_per_μm_eV": 4.54, "onset_above_band_gap_eV": 0.13, "onset_of_direct_absorption_at_10_per_μm_eV": 6.59, "direct_absorption_at_589_nm_per_μm": 0, "efficiency_of_an_ideal_solar_cell_0.5_μm_thick_by_direct_absorption_percent": 0.0}, "ground_state": {"method": "r²SCAN+rVV10", "program": "dft", "energy_above_hull_meV_per_atom": 206, "magnetic_order": "ferromagnetic", "kind_of_order_is_decided_in_this_method": false}, "notes_on_the_results": {"notes": ["Every transition is moved up by 2.77 eV, which makes the least direct gap 4.42 eV, as in HSE06. That is also its band gap, to within 0.02 eV.", "The transition across r²SCAN+rVV10's least direct gap, at Γ, is forbidden or nearly so: its Kane energy 2|p|²/m is under 0.01 eV. No transition at that point up to 3.0 eV higher has a mean Kane energy of 1 eV.", "Some polarisation reaches 1 per μm at 4.51 eV, but from 4.86 to 5.54 eV none does, and only at 6.04 eV do they all. The first polarisation lies at 11° from c and the last along b, 90° apart. In between, the strongest absorption falls back to 0.00 per μm, at 5.29 eV.", "Up to 11 eV, the mean ε₂, smoothed, has peaks of 0.70 at 6.9 eV, 2.6 at 8.4 eV and 2.6 at 8.9 eV.", "The shift exceeds the gap that it corrects, so the strength of the absorption near the edge is uncertain. Where that absorption is strong, the index is uncertain too, even at long wavelengths. In a magnet one shift for all transitions is crude, and those within an ion's own shell, which colour many such crystals, are missing. Local fields would lower the index and the absorption most for light polarised perpendicular to its layers. In our tests on four layered semiconductors, that index less the one within the layers was 0.2 to 0.6 too high, so a large birefringence may be half the real one, and a small one many times too small or of the wrong sign.", "A weaker band lies below the main absorption, and the onset at 1 per μm may be either's.", "The remaining notes are on the crystal's structure and ground state.", "The magnetic order is undecided, since the lowest states are too close to rank with confidence."]}, "run_times": {"this_property": ["HSE06 single point with band energies (44 atoms, 20 k-points, bands at 3 k-points, spin-polarised): 1.9 min on 16 vCPUs (AMD EPYC).", "r²SCAN+rVV10 single point with independent-particle optics, 2 runs (44 atoms, 144 k-points, spin-polarised): 2.5 min (1 k-point for the optics, 68 empty bands) and 14 min (117 empty bands) on 16 vCPUs (AMD EPYC).", "Together these used 5.0 vCPU-hours."]}}